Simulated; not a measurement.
{"step": "cyclo[C(CH2CH3)CH2CH2CHCH]* → EtCpH* + H*", "abbreviations": {"EtCpH": "1-ethylcyclopentadiene, C7H10"}, "face": "Ru(10-15)", "about": "Part of a network of reactions for the thermal atomic layer deposition of Ru on itself. The slab was cut from the crystal at rev-vdW-DF2's lattice (a = 2.711, c = 4.276 Å), and is 7.2 Å thick, with its lowest 50% of atoms held. It has narrow (0001) terraces, between steps of both close-packed sorts. In rev-vdW-DF2's tests of this slab with Cl, CO and an adatom, a finer k-mesh than the energies' moved an energy of adsorption by up to 0.01 eV (0.6%), a wider cell (where the site was the same) by 0.01 eV (0.6%), and more held layers by 0.13 eV (7.0%), where the percentages are of those energies' mean size.", "method": "Plane-wave PAW DFT in our DFT code. rev-vdW-DF2 made the structures and vibrations, from starts that learned potentials proposed, and r²SCAN+rVV10, optB88-vdW and RPBE are single points on those structures. optB88-vdW is close kin to rev-vdW-DF2, so their agreement shows little, and RPBE has no dispersion, so it binds large fragments too weakly. A star marks what is adsorbed. Each fragment is alone in its cell on a clean face, where a film that grows is crowded and rough. Energies are electronic, with no zero-point energy unless they say so. The slab is Ru80, with its lowest 40 atoms held, in a cell of 1.35 nm² by 25 Å, with a dipole correction. Its k-mesh is 2×2 shifted for structures and 3×3 for energies, which are extrapolated from a Gaussian smearing of 0.2 eV. Each energy had a search for lower electronic states. rev-vdW-DF2's also tested for a magnet, and the other methods have spin only where it found one. Wavenumbers are with the slab held still, so by the reduced mass the stretch of a bond to one of its atoms is too low, by up to about half where that atom is much the lighter. Reactants and products are each at their lowest found, and apart, from runs that aren't among those timed here. Atoms count as bonded within 1.22 times the sum of their covalent radii plus 0.1 Å, and hollows of different stacking aren't told apart.", "search": "The learned potential PET-MAD began 18 scans and 40 guesses with the bonds half made, and refined the lowest, which it also tried at 24 other places. Another learned potential climbed from 32 copies of the lowest tops. DFT tried 3 of the lowest paths, and a lower one may exist. Moves between sites and conformers are taken to be faster than the step. One calculator jumped between all these structures, which is the likely cause of any warning on its trajectory's energy.", "known_errors": ["Against 15 barriers of small molecules on Ru, Rh, Ir and NiAl, derived from measurements (three are those of functionals that match molecular beams, one of them RPBE), the mean absolute error was 0.41 eV (46% of the mean size) in rev-vdW-DF2, 0.50 (55%) in r²SCAN+rVV10, 0.35 (39%) in optB88-vdW and 0.16 (18%) in RPBE. On average rev-vdW-DF2 put the 7 from the gas 0.56 eV (77%) too low, the 5 splittings on the surface 0.29 eV (31%) too low and the 3 recombinations 0.28 eV (22%) too high. In rev-vdW-DF2, 29 differences between them of over 0.2 eV (0.87 on average) were 58% off, and 86% had the right sign. So rev-vdW-DF2 missed our pass mark (0.2 eV and 25%, with differences under 50% off and 85% right in sign). RPBE met it. Trends between faces are barely tested. No measured case had a halogen, a precursor or a large ligand, or was on Mo or a silicide.", "A random 162 steps were searched again on PET-MAD alone, about three times as hard and from another seed. In rev-vdW-DF2 its top was over 0.1 eV lower (about 14% of a typical barrier) in 24, and that much higher in 11. Only 10 of the lower ones were converged saddles that lead to the products, and those were at most 0.5 eV lower.", "As a test of the program alone, VASP made r²SCAN+rVV10 single points on the same structures for 1099 steps of smaller fragments without spin. Its barriers differed from our DFT code's by a mean 0.004 eV (0.6% of their mean size), and by at most 0.03."], "outcome": "The top is a saddle that was converged on DFT's forces, with a negative curvature along its mode. DFT relaxations from its two sides gave the structures before and after it. Those could stop at 0.05 eV/Å, so either may be a shelf and no true minimum.", "top_above_the_reactants_eV": {"rev-vdW-DF2": 0.17, "r²SCAN+rVV10": 0.2, "optB88-vdW": 0.26, "RPBE": 0.18, "range": "0.09 eV, 44% of their mean size (0.09 eV without RPBE)"}, "reaction_energy_eV": {"rev-vdW-DF2": -0.49, "r²SCAN+rVV10": -0.56, "optB88-vdW": -0.43, "RPBE": -0.34, "range": "0.22 eV, 48% of their mean size (0.13 eV without RPBE)", "signs": "agree"}, "rates": {"about": "By transition-state theory, at kT/h over the highest in free energy of the top and the two sides, with no tunnelling, diffusion or count of equivalent paths. Where two fragments meet, a constant is per site, and is to be multiplied by both coverages. The adsorbate's atoms vibrate harmonically on a rigid slab, with imaginary modes and those under 50 cm⁻¹ raised to that, which understates the entropy of what is loosely bound.", "°C": [200, 300, 400], "forward": {"rev-vdW-DF2_zero_point_change_to_the_top_eV": -0.13, "rev-vdW-DF2_prefactor_over_the_top_at_300_°C_per_s": "6.2e+12", "log10_rate_constant_per_s": {"rev-vdW-DF2": [12.3, 12.5, 12.6], "r²SCAN+rVV10": [12.0, 12.2, 12.4], "optB88-vdW": [11.4, 11.7, 11.9], "RPBE": [12.2, 12.3, 12.5], "range": [0.9, 0.8, 0.7], "range_without_RPBE": [0.9, 0.8, 0.7]}}, "backward": {"rev-vdW-DF2_zero_point_change_to_the_top_eV": 0.02, "rev-vdW-DF2_prefactor_over_the_top_at_300_°C_per_s": "1.0e+13", "log10_rate_constant_per_s": {"rev-vdW-DF2": [5.8, 7.1, 8.0], "r²SCAN+rVV10": [4.8, 6.2, 7.3], "optB88-vdW": [5.5, 6.8, 7.8], "RPBE": [7.3, 8.3, 9.0], "range": [2.5, 2.1, 1.7], "range_without_RPBE": [1.0, 0.9, 0.7]}}}, "in_rev-vdW-DF2": {"apart": {"cyclo[C(CH2CH3)CH2CH2CHCH]*": "H to 1 Ru; C to 1 Ru (×2); C to 2 Ru", "EtCpH*": "H to 1 Ru; C to 1 Ru (×4)", "H*": "H to 2 Ru"}, "along_the_path": {"before": {"eV_against_the_top_on_the_structures_mesh": -0.09, "parting_C13–H14_Å": 1.21, "bonded": "C to 1 Ru (×4); H to 1 Ru"}, "top": {"eV_against_the_top_on_the_structures_mesh": 0.0, "parting_C13–H14_Å": 1.49, "bonded": "C to 1 Ru (×4); H to 1 Ru"}, "after": {"eV_against_the_top_on_the_structures_mesh": -0.39, "parting_C13–H14_Å": 2.4, "bonded": "C to 1 Ru (×4); H to 2 Ru"}}, "at_the_top": {"bonds_to_the_slab_Å": {"C8–Ru(s)": [2.16], "C9–Ru(s)": [2.24], "C11–Ru(s)": [2.17], "C13–Ru(s)": [2.27], "H14–Ru(s)": [1.72]}, "own_bonds_Å": {"C1–C5": 1.54, "C5–C8": 1.51, "C8–C9": 1.43, "C9–C11": 1.47, "C11–C13": 1.46, "C8–C16": 1.53, "C13–C16": 1.53}, "bader_charge_e": -0.24, "bader_charges_e": {"C1": 0.03, "C5": 0.04, "C8": -0.11, "C9": -0.13, "C11": -0.12, "C13": -0.1, "C16": 0.04}, "work_function_eV": {"clean": 4.87, "with_it": 4.17}, "d_band_centre_of_the_bonded_atoms_when_clean_eV": -1.32, "largest_move_of_a_slab_atom_Å": 0.09, "wavenumbers_cm-1": "811i 46 79 94 119 132 207 223 281 326 345 403 513 559 591 644 737 771 786 814 842 902 931 942 950 996 1023 1032 1062 1130 1135 1187 1232 1247 1274 1286 1301 1351 1378 1394 1405 1443 1445 1674 2575 2881 2924 2940 2947 3013 3020 3046 3074 3088", "structure_Å": "C1 0.00 0.00 3.90; H2 1.00 -0.22 4.31; H3 -0.73 -0.66 4.39; H4 -0.26 1.04 4.15; C5 -0.03 -0.21 2.38; H6 -1.02 0.05 1.98; H7 0.72 0.53 1.95; C8 0.35 -1.60 1.93; C9 1.69 -2.12 1.95; H10 2.58 -1.56 2.24; C11 1.65 -3.59 1.97; H12 2.45 -4.19 2.42; C13 0.25 -4.01 1.95; H14 -0.30 -4.43 0.63; H15 -0.04 -4.94 2.46; C16 -0.61 -2.76 2.18; H17 -1.52 -2.72 1.56; H18 -0.93 -2.76 3.24; Ru(s) 1.04 -1.57 -0.12; Ru(s) 1.27 -4.25 -0.06"}}, "run_times": ["a search for a fragment's poses with the learned potential PET-MAD (98 atoms): 968 s on 16 vCPUs (Intel Xeon).", "a search for a step's saddles with the learned potential PET-MAD (98 atoms): 1,299 s on 16 vCPUs (AMD EPYC).", "rev-vdW-DF2 search for a saddle and its ends in our DFT code, with the learned potential PET-MAD choosing the steps (98 atoms): 1,969 s on 16 vCPUs (Intel Xeon).", "rev-vdW-DF2 relaxation of a slab in our DFT code (80 atoms): 45 s on 16 vCPUs (AMD EPYC).", "rev-vdW-DF2 single point on a slab in our DFT code, with a search for lower electronic states, 3 runs (80 to 98 atoms): 31 to 440 s each on 16 vCPUs (AMD EPYC).", "r²SCAN+rVV10 single point on a slab in our DFT code, with a search for lower electronic states, 2 runs (80 to 98 atoms): 170 to 470 s each on 16 vCPUs (AMD EPYC, Intel Xeon).", "optB88-vdW single point on a slab in our DFT code, with a search for lower electronic states, 2 runs (80 to 98 atoms): 45 to 220 s each on 16 vCPUs (AMD EPYC, Intel Xeon).", "RPBE single point on a slab in our DFT code, with a search for lower electronic states, 2 runs (80 to 98 atoms): 39 to 136 s each on 16 vCPUs (AMD EPYC, Intel Xeon).", "searches for saddles and their ends with a learned potential, and not DFT (98 atoms): 19 s on one shared H100.", "rev-vdW-DF2 force constants of an adsorbate by finite differences in our DFT code, 3 runs (98 atoms): 748 to 2,967 s each on 16 vCPUs (AMD EPYC, Intel Xeon)."]}